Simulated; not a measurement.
{"subject": "A step of wet etching: the Si–O bond of Si(OH)₃–OSi(OSiH₃)₃, attacked in water by H₃O⁺ (hydrolysis), with 3 further water molecules", "context": "The cluster is a free molecule that stands for one site of SiO₂, with no lattice to hold it. The etchant is met in acid baths. Clusters and etchants are crossed systematically, so this needn't be a workable etch, and one step's rate isn't a film's etch rate.", "cluster_smiles": "O[Si:1](O)(O)[O:2][Si](O[SiH3])(O[SiH3])O[SiH3]", "etchant_smiles": "[OH3+:3]", "numbered_atoms": "1 is the centre, 2 leaves it, and 3 or an atom like it attacks. Protons on N, O, S and halogens are free to move, so the names are of the starting forms.", "total_charge": 1, "method": {"search": "A learned potential (OrbMol-v2), with a correction for the solvent that we fitted to DFT, searched at random for the complexes, intermediates and saddles, with protons passing directly or by way of the other molecules. It kept only paths on which the named etchant breaks the named bond, though a water may bind the centre too, and which leave the cluster's other bonds whole. So an attack by another of the molecules, on another bond or on a capping group may be faster. Most of that search ran on a quicker network that we taught to copy the potential, which then refined the lowest. All structures are closed shells, so no path by way of radicals, or of the solid's own electrons and holes, was searched.", "structures_and_vibrations": "B3LYP-D4 in PySCF, in a C-PCM continuum of water with SMD's radii (but at least 2 Å for metals), then converged the lowest candidates, followed each saddle downhill to both its ends by relaxations in short steps, and gave the vibrations, by differences of its forces. Its basis is def2-SVP on H to F, and def2-TZVP on heavier atoms without the main groups' f functions, with diffuse functions on N, chalcogens and halogens. Every structure, vibration and energy here is from DFT or beyond. ", "energies": "Final energies are single points by PySCF, in the def2-TZVPD basis with density fitting, in SMD's continuum of water at 25 °C, with SMD18's radii for Br and I and at least 2 Å for each metal. Elements past Kr have def2's scalar-relativistic core potentials, and there is no other relativity, no spin–orbit coupling and no counterpoise correction. The second continuum is C-PCM, with 1.2 times the van der Waals radii (1.32 Å for H, and at least 2.4 Å for metals) and no surface tensions. The values in a vacuum are on the same structures. There most ions with two or more negative charges don't bind their last electrons, which only the basis holds in. CCSD(T) is a composite estimate of its basis limit in a vacuum, with ωB97M-V's solvation energy added: Hartree–Fock in quadruple zeta, MP2's correlation extrapolated from triple and quadruple zeta (both by PySCF), and Psi4's DLPNO-CCSD(T) less its local MP2 in triple zeta, with its normal cut-offs, but for a tight one on pairs and looser ones on triples. The bases are jun-cc-pV(n+d)Z for H, B to F and Al to Cl, cc-pwCVnZ for the d block, and aug-cc-pwCVnZ less its highest diffuse shell for the heavier p block, with core potentials from Cu on. The d block's outer cores and the heavier p block's d shells are correlated, and other cores are frozen. On 14 small reactions of ours, the local approximation was 0.014 eV (0.6% of their mean size) from canonical CCSD(T) on average, and at most 0.04 eV (3%), and bound every complex a little too weakly.", "charges_and_bond_orders": "Charges, Wiberg's bond orders (both in intrinsic atomic orbitals) and frontier levels are ωB97M-V's in SMD. Atoms are numbered by their lines in that point's own structure, and angles are in degrees.", "free_energies": "A free energy adds to each method's energy the zero-point and thermal terms of a rigid rotor and harmonic oscillator, with Grimme's free-rotor entropy for soft modes, at 1 mol/L. Each state is the lowest arrangement that was found for it, with no symmetry number or entropy of conformers, so values are for one bond. Changes of conformer and of hydrogen bonds, the moves of protons away from an intermediate's centre or within the reactants' and products' complexes, and a metal's uptake of water are all taken to be fast.", "barriers_and_rates": "The barrier is the largest rise in free energy along the path, from the separate reactants, their complex, or any intermediate that is reached before that rise's top. B3LYP-D4, with estimated thermal terms, judges which minima off the path are so reached. But where such a minimum seemed deep enough to raise the barrier, and its way in lay within about 30 kJ/mol of that top, ωB97M-V at 25 °C settles it for all methods. Every method's barrier is along the path that is lowest by ωB97M-V, which needn't be its own lowest. Rates are Eyring's, with no tunnelling or recrossing. The continuum is that of pure water at 25 °C at every temperature, which is a rough stand-in for a hot or concentrated bath, and its own entropy is counted in the energy. Bringing molecules together costs a gas's entropy here, so a barrier from the separate reactants probably grows too fast with temperature, by roughly 15 kJ/mol in 100 K, and these rates give no reliable activation energy."}, "known_errors": "These calculations missed their check against measurements, in every method. On 31 measured rates of molecules in water, ωB97M-V's barriers are 13 kJ/mol (17%) off on average, which is over a hundredfold in rate. It orders 49 of 53 clearly different pairs of molecules' rates rightly, but its differences are about as far off as the measured ones are large. Against 19 etch rates of Si, Ge and their compounds, each taken as one site's barrier, it's 27 kJ/mol (30%) off, and orders only 16 of 21 clear pairs rightly, so it doesn't predict selectivities. Its 22 activation energies are 30 kJ/mol (51%) too low on average. No molecule tested an oxidation, fluoride's attack on Si, or any bond of Si or Ge but Si–O, and nothing tested HfO₂, ZrO₂, a low-k film or any III–V compound but AlN. For Si–O bonds, ωB97M-V's barriers are 13 kJ/mol (19%) too high on average for four methylsiloxanes with H₃O⁺ and OH⁻, but 30 (30%) too low against six etch rates of silica. H₃O⁺ has to stay beside the bond, and one of its own few waters attacks, so its barrier is probably higher than in a bath. Water's own path also runs in such a bath, so a barrier above water's doesn't mean that this etchant slows the step. In our own tests, three new searches in place of the one, with an earlier and less thorough way of following them up, moved 102 barriers by 4 kJ/mol (6%) on average, 13 of them by over 10, and by at most 26. Converging and vibrating the structures again in a triple-zeta basis on every atom moved 21 smaller cases' barriers by 1.2 kJ/mol (1.4%) on average, and by at most 4. The forces leave out the grid's response. Adding it, on a finer grid, moved 34 structures' free energies by 0.3 kJ/mol on average (0.4% of a typical barrier), and by at most 3.", "separate_reactants": {"about": "The zero of every level is the cluster alone at 1 mol/L, and the etchant together with its waters at 1 mol/L, each in the continuum.", "cluster": {"centre": "Si2", "centre's_charge": 1.96, "centre's_neighbours": [{"atoms": "Si2–O5", "group": "O(Si), which leaves", "length_ang": 1.629, "bond_order": 0.7, "charge": -1.02, "hydrogen_bonds_accepted": 0}, {"atoms": "Si2–O1", "group": "OH", "length_ang": 1.63, "bond_order": 0.77, "charge": -0.9, "hydrogen_bonds_accepted": 0, "angle_from_the_leaving_atom": 112}, {"atoms": "Si2–O3", "group": "OH", "length_ang": 1.629, "bond_order": 0.77, "charge": -0.9, "hydrogen_bonds_accepted": 0, "angle_from_the_leaving_atom": 112}, {"atoms": "Si2–O4", "group": "OH", "length_ang": 1.637, "bond_order": 0.74, "charge": -0.9, "hydrogen_bonds_accepted": 0, "angle_from_the_leaving_atom": 103}], "highest_filled_eV": -11.056, "lowest_empty_eV": 0.584}, "etchant_with_its_waters": {"molecules": "H₃O⁺ + 3 H₂O", "highest_filled_eV": -12.24, "imaginary_modes_counted_as_real_per_cm": ["30i"]}}, "mechanism": "associative: the centre takes a new group, and the bond breaks afterwards", "lowest_path_found": [{"point": "the reactants' complex", "molecules": "Si₅H₁₂O₇ + H₃O⁺ + 3 H₂O", "energy_without_thermal_terms_by_ωB97M-V_kJ_per_mol": -42.4, "centre": "Si2", "centre's_charge": 1.97, "centre's_neighbours": [{"atoms": "Si2–O5", "group": "O(Si), which leaves", "length_ang": 1.629, "bond_order": 0.69, "charge": -1.01, "hydrogen_bonds_accepted": 0}, {"atoms": "Si2–O1", "group": "OH", "length_ang": 1.628, "bond_order": 0.77, "charge": -0.91, "hydrogen_bonds_accepted": 0, "angle_from_the_leaving_atom": 110}, {"atoms": "Si2–O3", "group": "OH", "length_ang": 1.62, "bond_order": 0.79, "charge": -0.93, "hydrogen_bonds_accepted": 0, "angle_from_the_leaving_atom": 110}, {"atoms": "Si2–O4", "group": "OH", "length_ang": 1.642, "bond_order": 0.71, "charge": -0.88, "hydrogen_bonds_accepted": 1, "angle_from_the_leaving_atom": 111}]}, {"point": "saddle 1", "what": "Between the two ends of its descents, Si2–O16 forms and H29 moves from O14 to O5.", "unstable_mode_per_cm": "287i", "that_mode_mostly_changes": ["O14–H29", "O5–H29"], "free_energy_at_25_C_kJ_per_mol": {"ωB97M-V": 84.5, "PBE0-D3(BJ)": 88.3, "r²SCAN-D4": 83.4, "LC-ωPBE-D3(BJ)": 87.4, "ωB97M-V in C-PCM": 83.7}, "energy_without_thermal_terms_by_ωB97M-V_kJ_per_mol": 7.6, "centre": "Si2", "centre's_charge": 1.88, "centre's_neighbours": [{"atoms": "Si2–O5", "group": "OH(Si), which leaves", "length_ang": 1.815, "bond_order": 0.45, "charge": -0.88, "hydrogen_bonds_accepted": 0}, {"atoms": "Si2–O1", "group": "OH", "length_ang": 1.641, "bond_order": 0.76, "charge": -0.92, "hydrogen_bonds_accepted": 0, "angle_from_the_leaving_atom": 96}, {"atoms": "Si2–O3", "group": "OH", "length_ang": 1.649, "bond_order": 0.74, "charge": -0.91, "hydrogen_bonds_accepted": 0, "angle_from_the_leaving_atom": 91}, {"atoms": "Si2–O4", "group": "OH", "length_ang": 1.643, "bond_order": 0.72, "charge": -0.88, "hydrogen_bonds_accepted": 0, "angle_from_the_leaving_atom": 89}, {"atoms": "Si2–O16", "group": "OH₂", "length_ang": 1.977, "bond_order": 0.36, "charge": -0.69, "hydrogen_bonds_accepted": 0, "angle_from_the_leaving_atom": 179}], "other_changing_bonds": [{"atoms": "O5–H29", "length_ang": 1.142, "bond_order": 0.47}, {"atoms": "O14–H29", "length_ang": 1.284, "bond_order": 0.35}]}, {"point": "intermediate 1", "what": "an adduct", "molecules": "Si₅H₁₅O₈⁺ + 3 H₂O", "free_energy_at_25_C_kJ_per_mol": {"ωB97M-V": 83.1, "PBE0-D3(BJ)": 86.8, "r²SCAN-D4": 83.0, "LC-ωPBE-D3(BJ)": 84.4, "ωB97M-V in C-PCM": 80.8}, "energy_without_thermal_terms_by_ωB97M-V_kJ_per_mol": 6.8, "centre": "Si2", "centre's_charge": 1.89, "centre's_neighbours": [{"atoms": "Si2–O5", "group": "OH(Si), which leaves", "length_ang": 1.914, "bond_order": 0.38, "charge": -0.84, "hydrogen_bonds_accepted": 0}, {"atoms": "Si2–O1", "group": "OH", "length_ang": 1.649, "bond_order": 0.74, "charge": -0.91, "hydrogen_bonds_accepted": 0, "angle_from_the_leaving_atom": 91}, {"atoms": "Si2–O3", "group": "OH", "length_ang": 1.637, "bond_order": 0.73, "charge": -0.89, "hydrogen_bonds_accepted": 0, "angle_from_the_leaving_atom": 86}, {"atoms": "Si2–O4", "group": "OH", "length_ang": 1.648, "bond_order": 0.74, "charge": -0.91, "hydrogen_bonds_accepted": 0, "angle_from_the_leaving_atom": 91}, {"atoms": "Si2–O15", "group": "OH₂", "length_ang": 1.842, "bond_order": 0.44, "charge": -0.7, "hydrogen_bonds_accepted": 0, "angle_from_the_leaving_atom": 178}]}, {"point": "saddle 2", "what": "Between the two ends of its descents, Si2–O5 breaks and H34 moves from O15 to O16.", "unstable_mode_per_cm": "313i", "that_mode_mostly_changes": ["O15–H34", "O16–H34"], "free_energy_at_25_C_kJ_per_mol": {"ωB97M-V": 86.2, "PBE0-D3(BJ)": 87.8, "r²SCAN-D4": 82.8, "LC-ωPBE-D3(BJ)": 87.3, "ωB97M-V in C-PCM": 89.2}, "energy_without_thermal_terms_by_ωB97M-V_kJ_per_mol": 14.3, "centre": "Si2", "centre's_charge": 1.9, "centre's_neighbours": [{"atoms": "Si2–O5", "group": "OH(Si), which leaves", "length_ang": 2.119, "bond_order": 0.27, "charge": -0.85, "hydrogen_bonds_accepted": 0}, {"atoms": "Si2–O1", "group": "OH", "length_ang": 1.646, "bond_order": 0.74, "charge": -0.91, "hydrogen_bonds_accepted": 0, "angle_from_the_leaving_atom": 86}, {"atoms": "Si2–O3", "group": "OH", "length_ang": 1.641, "bond_order": 0.72, "charge": -0.89, "hydrogen_bonds_accepted": 0, "angle_from_the_leaving_atom": 81}, {"atoms": "Si2–O4", "group": "OH", "length_ang": 1.646, "bond_order": 0.75, "charge": -0.91, "hydrogen_bonds_accepted": 0, "angle_from_the_leaving_atom": 86}, {"atoms": "Si2–O15", "group": "OH", "length_ang": 1.746, "bond_order": 0.55, "charge": -0.79, "hydrogen_bonds_accepted": 1, "angle_from_the_leaving_atom": 178}], "other_changing_bonds": [{"atoms": "O15–H34", "length_ang": 1.257, "bond_order": 0.37}, {"atoms": "O16–H34", "length_ang": 1.161, "bond_order": 0.46}]}, {"point": "the products' complex", "molecules": "Si₄H₁₀O₄ + SiH₄O₄ + H₃O⁺ + 2 H₂O", "energy_without_thermal_terms_by_ωB97M-V_kJ_per_mol": -16.2, "centre": "Si2", "centre's_charge": 1.97, "centre's_neighbours": [{"atoms": "Si2–O5", "group": "OH(Si), which leaves", "length_ang": 3.772, "bond_order": 0, "charge": -0.89, "hydrogen_bonds_accepted": 1}, {"atoms": "Si2–O1", "group": "OH", "length_ang": 1.645, "bond_order": 0.71, "charge": -0.88, "hydrogen_bonds_accepted": 1}, {"atoms": "Si2–O3", "group": "OH", "length_ang": 1.63, "bond_order": 0.77, "charge": -0.91, "hydrogen_bonds_accepted": 0}, {"atoms": "Si2–O4", "group": "OH", "length_ang": 1.618, "bond_order": 0.79, "charge": -0.92, "hydrogen_bonds_accepted": 0}, {"atoms": "Si2–O14", "group": "OH", "length_ang": 1.645, "bond_order": 0.71, "charge": -0.88, "hydrogen_bonds_accepted": 1}]}], "barrier": {"range_over_the_methods_kJ_per_mol": 5.8, "that_range_as_percent_of_ωB97M-V's_barrier": 7, "by_ωB97M-V_it_runs": "from the separate reactants to saddle 2", "its_parts_by_ωB97M-V_kJ_per_mol": {"energy_in_a_vacuum": -11.2, "the_continuum": 25.5, "zero_point_energy": 8.3, "thermal_enthalpy": -5.8, "minus_T_times_entropy": 69.4}, "the_same_rise_by_the_structures'_B3LYP-D4_kJ_per_mol": 92.7}, "rates": [{"celsius": 25, "barrier_by_ωB97M-V_kJ_per_mol": 86.2, "log10_of_the_rate_per_second_with_1_mol_per_L_of_etchant": {"ωB97M-V": -2.3, "PBE0-D3(BJ)": -2.7, "r²SCAN-D4": -1.8, "LC-ωPBE-D3(BJ)": -2.5, "ωB97M-V in C-PCM": -2.8}, "log10_of_the_dilute_rate_constant_from_the_separate_reactants_by_ωB97M-V_L_per_mol_s": -2.3}, {"celsius": 80, "barrier_by_ωB97M-V_kJ_per_mol": 98.5, "log10_of_the_rate_per_second_with_1_mol_per_L_of_etchant": {"ωB97M-V": -1.7, "PBE0-D3(BJ)": -2.0, "r²SCAN-D4": -1.3, "LC-ωPBE-D3(BJ)": -1.9, "ωB97M-V in C-PCM": -2.1}}, {"celsius": 160, "barrier_by_ωB97M-V_kJ_per_mol": 116.2, "log10_of_the_rate_per_second_with_1_mol_per_L_of_etchant": {"ωB97M-V": -1.1, "PBE0-D3(BJ)": -1.3, "r²SCAN-D4": -0.8, "LC-ωPBE-D3(BJ)": -1.2, "ωB97M-V in C-PCM": -1.4}}], "net_reaction": {"about": "That bond's reaction with the neutral reagent, between separate molecules in the continuum with no explicit water, each at 1 mol/L but for water, which is pure. Against eight measured equilibria, ωB97M-V's net reactions are 28 kJ/mol (109%) too favourable for the four in which HF replaces a borate's OH, and 6 (47%) off on average for the rest.", "smiles": "O + O[Si](O)(O)O[Si](O[SiH3])(O[SiH3])O[SiH3] >> O[Si](O)(O)O + O[Si](O[SiH3])(O[SiH3])O[SiH3]", "free_energy_at_25_C_kJ_per_mol": {"ωB97M-V": 4.6, "PBE0-D3(BJ)": 4.4, "r²SCAN-D4": 3.6, "LC-ωPBE-D3(BJ)": 7.8, "CCSD(T)": 3.6, "ωB97M-V in C-PCM": 3.4}, "energy_without_thermal_terms_by_ωB97M-V_kJ_per_mol": 29.7}, "other_saddles_or_held_points": {"about": "These are the structures' own B3LYP-D4 energies, with no thermal terms, above the reactants' complex. None is on the paths above.", "list": [{"between": ["the reactants' complex", "an adduct"], "is_a_saddle": true, "energy_kJ_per_mol": 63.5, "changing_bonds_ang": ["Si–O 2.21", "O–H 1.31", "O–H 1.12"]}, {"between": ["the products' complex", "an adduct"], "is_a_saddle": true, "energy_kJ_per_mol": 71.9, "changing_bonds_ang": ["Si–O 2.14"]}, {"between": ["intermediate 1", "an adduct"], "is_a_saddle": true, "energy_kJ_per_mol": 84.7, "changing_bonds_ang": ["O–H 1.22", "O–H 1.20"]}, {"between": ["the products' complex", "an adduct"], "is_a_saddle": true, "energy_kJ_per_mol": 94.9, "changing_bonds_ang": ["Si–O 2.29", "O–H 1.39", "O–H 1.08"]}, {"between": ["an adduct", "an adduct"], "is_a_saddle": true, "energy_kJ_per_mol": 95.0, "changing_bonds_ang": ["O–H 1.20", "O–H 1.39", "O–H 1.08", "O–H 1.22"]}]}, "starts_in_the_search": 9200, "series": ["Si(OH)₃ bound to another Si through O, in which what changes is the group that leaves", "Si(OH)₃–OSi(OSiH₃)₃ with each etchant"], "structures_ang": {"the separate cluster": ["O 2.499 -1.456 -1.945", "Si 1.397 -1.575 -0.750", "O 0.870 -3.108 -0.908", "O 1.993 -1.233 0.736", "O 0.191 -0.495 -0.931", "Si -0.558 0.722 -0.145", "O -1.749 1.291 -1.069", "Si -3.353 1.244 -1.456", "O 0.498 1.913 0.140", "Si 2.086 2.360 0.155", "O -1.168 0.174 1.251", "Si -1.183 -1.044 2.364", "H 2.962 -0.613 -2.066", "H 0.193 -3.432 -0.294", "H 2.724 -1.757 1.095", "H -3.588 0.164 -2.443", "H -4.153 0.990 -0.234", "H -3.715 2.553 -2.042", "H 2.843 1.537 -0.818", "H 2.160 3.789 -0.225", "H 2.641 2.169 1.515", "H -0.151 -0.790 3.395", "H -0.915 -2.336 1.688", "H -2.525 -1.067 2.987"], "the reactants' complex": ["O 1.175 -2.145 -3.267", "Si 0.956 -0.810 -2.362", "O 2.260 0.151 -2.378", "O -0.286 0.018 -3.045", "O 0.595 -1.219 -0.827", "Si -0.115 -1.026 0.607", "O -1.438 -0.084 0.464", "Si -2.934 -0.134 -0.271", "O -0.535 -2.456 1.217", "Si -0.476 -4.106 1.158", "O 0.921 -0.273 1.613", "Si 1.182 -0.171 3.259", "O -0.760 2.630 -2.289", "O -0.895 2.401 1.791", "O 0.568 3.145 -0.178", "O 2.538 1.444 -0.003", "H 1.824 -2.810 -2.990", "H 2.468 0.656 -1.554", "H -1.112 -0.444 -3.260", "H -3.902 -0.767 0.651", "H -3.323 1.264 -0.553", "H -2.831 -0.916 -1.524", "H -1.864 -4.620 1.181", "H 0.207 -4.530 -0.087", "H 0.267 -4.594 2.341", "H -0.121 -0.097 3.957", "H 1.977 1.053 3.487", "H 1.930 -1.369 3.701", "H -0.030 2.900 0.621", "H -1.708 2.714 -2.102", "H -0.633 1.696 -2.579", "H -1.688 2.942 1.935", "H -1.220 1.538 1.466", "H 0.038 2.919 -1.039", "H 1.374 2.535 -0.131", "H 2.191 0.816 0.665", "H 3.400 1.748 0.325"], "saddle 1": ["O -0.944 -0.104 2.068", "Si -1.489 -0.004 0.523", "O -2.570 1.182 0.140", "O -1.092 -1.138 -0.597", "O -0.120 1.024 -0.079", "Si 1.142 0.537 -1.054", "O 1.851 -0.770 -0.430", "Si 1.734 -2.389 -0.120", "O 0.629 0.313 -2.562", "Si -0.540 -0.344 -3.531", "O 2.192 1.762 -1.038", "Si 3.537 2.399 -0.320", "O 1.158 1.491 2.964", "O 0.192 3.124 1.086", "O -2.811 -3.296 -0.371", "O -2.992 -1.133 1.135", "H -0.158 0.424 2.333", "H -3.490 1.011 0.386", "H -1.586 -1.980 -0.660", "H 1.118 -3.096 -1.265", "H 0.952 -2.618 1.113", "H 3.118 -2.879 0.077", "H -0.541 -1.819 -3.425", "H -0.191 0.047 -4.917", "H -1.868 0.208 -3.186", "H 3.605 1.953 1.093", "H 3.432 3.873 -0.385", "H 4.741 1.941 -1.050", "H -0.020 2.047 0.419", "H 2.069 1.251 2.726", "H 1.168 1.620 3.926", "H 0.558 2.747 1.930", "H -0.645 3.563 1.312", "H -2.546 -4.151 0.005", "H -3.494 -3.495 -1.031", "H -3.012 -1.282 2.096", "H -3.086 -2.022 0.690"], "intermediate 1": ["O -2.005 -0.079 1.508", "Si -1.485 0.585 0.091", "O -0.602 -0.322 -0.946", "O -1.800 2.166 -0.253", "O 0.194 1.056 0.879", "Si 1.711 0.517 0.412", "O 1.812 -1.079 0.608", "Si 1.181 -2.566 0.251", "O 2.032 0.995 -1.090", "Si 1.573 0.961 -2.679", "O 2.740 1.250 1.412", "Si 3.517 1.250 2.871", "O 0.136 2.568 2.899", "O -1.518 -2.160 -2.731", "O -3.130 0.173 -0.629", "O -3.667 -2.263 -1.045", "H -1.338 -0.203 2.198", "H -1.006 -0.918 -1.619", "H -1.077 2.795 -0.120", "H 2.102 -3.560 0.848", "H -0.161 -2.713 0.854", "H 1.119 -2.769 -1.213", "H 1.372 -0.430 -3.138", "H 0.347 1.763 -2.879", "H 2.688 1.572 -3.439", "H 2.776 0.403 3.835", "H 3.580 2.646 3.356", "H 4.886 0.717 2.683", "H -0.760 2.644 3.265", "H 0.402 3.477 2.684", "H 0.158 1.696 1.699", "H -1.734 -1.886 -3.636", "H -0.830 -2.838 -2.825", "H -3.390 -0.826 -0.752", "H -3.387 0.654 -1.433", "H -3.516 -2.824 -0.266", "H -2.919 -2.453 -1.661"], "saddle 2": ["O -2.015 -0.229 1.470", "Si -1.672 0.524 0.047", "O -0.642 -0.228 -0.985", "O -1.941 2.138 -0.136", "O 0.160 1.091 0.947", "Si 1.663 0.591 0.463", "O 1.791 -1.015 0.580", "Si 1.219 -2.496 0.126", "O 1.990 1.126 -1.022", "Si 1.494 1.242 -2.594", "O 2.723 1.269 1.481", "Si 3.531 1.140 2.915", "O -0.072 2.489 3.108", "O -1.443 -2.122 -2.841", "O -3.210 0.082 -0.653", "O -3.656 -2.158 -1.437", "H -1.284 -0.313 2.099", "H -0.986 -0.824 -1.686", "H -1.204 2.730 0.072", "H 2.159 -3.497 0.684", "H -0.131 -2.727 0.685", "H 1.193 -2.617 -1.348", "H 1.287 -0.099 -3.184", "H 0.264 2.056 -2.697", "H 2.591 1.927 -3.320", "H 2.731 0.342 3.875", "H 3.740 2.507 3.443", "H 4.838 0.482 2.684", "H 0.548 3.235 3.160", "H 0.106 1.963 3.904", "H 0.095 1.647 1.794", "H -1.546 -1.899 -3.781", "H -0.794 -2.844 -2.814", "H -3.477 -1.090 -1.017", "H -3.573 0.703 -1.305", "H -3.634 -2.803 -0.709", "H -2.845 -2.323 -2.009"], "the products' complex": ["O 2.097 -1.621 -1.748", "Si 3.010 -0.939 -0.563", "O 4.374 -1.828 -0.480", "O 2.309 -0.902 0.895", "O 0.259 0.852 1.294", "Si -1.239 0.231 1.113", "O -1.838 -0.113 2.570", "Si -1.737 -0.144 4.217", "O -1.157 -1.169 0.262", "Si -1.052 -2.803 0.584", "O -2.167 1.268 0.304", "Si -3.404 1.591 -0.741", "O -0.358 -0.587 -2.382", "O 3.255 0.618 -1.033", "O -0.339 1.855 -2.495", "O 1.280 2.450 -0.581", "H 1.951 -2.581 -1.733", "H 4.996 -1.683 0.250", "H 1.573 -0.269 1.085", "H -1.855 -1.550 4.667", "H -0.436 0.420 4.648", "H -2.848 0.660 4.774", "H -0.346 -3.422 -0.558", "H -2.417 -3.360 0.713", "H -0.297 -3.009 1.840", "H -3.379 0.620 -1.859", "H -3.224 2.968 -1.249", "H -4.690 1.485 -0.014", "H -0.335 0.748 -2.468", "H -0.797 -0.818 -1.535", "H 0.578 1.548 0.659", "H 3.707 0.793 -1.874", "H 1.559 3.365 -0.417", "H -0.001 2.155 -3.357", "H 0.307 2.179 -1.775", "H 2.097 1.919 -0.748", "H 0.563 -0.927 -2.264"]}, "run_times": ["search by a learned potential (OrbMol-v2) plus a model of solvation (37 atoms): 1,370 s on 32 vCPUs (AMD EPYC).", "convergence of saddles, with the descents to their ends, by B3LYP-D4 in C-PCM water, in PySCF, 7 runs (37 atoms): 1,045 to 1,835 s each on 16 vCPUs (AMD EPYC, Intel Xeon).", "relaxation of the lowest candidates by B3LYP-D4 in C-PCM water, in PySCF, 4 runs (24 to 37 atoms): 540 to 1,199 s each on 16 vCPUs (AMD EPYC, Intel Xeon).", "vibrations by B3LYP-D4 in C-PCM water, in PySCF, 11 runs (24 to 37 atoms): 475 to 1,222 s each on 32 vCPUs (AMD EPYC, Intel Xeon).", "def2-TZVPD single points in PySCF, in four functionals in SMD water, and in ωB97M-V also in C-PCM and a vacuum, 9 runs (37 atoms): 1,104 to 2,272 s each on 8 vCPUs (AMD EPYC).", "search by a learned potential (OrbMol-v2) plus a model of solvation, 3 runs (13 to 24 atoms): 213 to 505 s each on 16 vCPUs (AMD EPYC).", "relaxation of the lowest candidates by B3LYP-D4 in C-PCM water, in PySCF, 3 runs (3 to 13 atoms): 17 to 107 s each on 4 vCPUs (AMD EPYC).", "vibrations by B3LYP-D4 in C-PCM water, in PySCF, 3 runs (3 to 13 atoms): 7 to 149 s each on 4 vCPUs (AMD EPYC, Intel Xeon).", "search by a learned potential (OrbMol-v2) plus a model of solvation, 2 runs (3 to 9 atoms): 10 to 208 s each on 4 vCPUs (AMD EPYC).", "relaxation of the lowest candidates by B3LYP-D4 in C-PCM water, in PySCF (18 atoms): 395 s on 8 vCPUs (AMD EPYC).", "vibrations by B3LYP-D4 in C-PCM water, in PySCF (18 atoms): 315 s on 16 vCPUs (AMD EPYC).", "def2-TZVPD single points in PySCF, in four functionals in SMD water, and in ωB97M-V also in C-PCM and a vacuum, 5 runs (3 to 24 atoms): 18 to 1,009 s each on 4 vCPUs (AMD EPYC, Intel Xeon)."]}